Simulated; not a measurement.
{"formula": "NaMg2(SeO3)2(OH)", "space_group": "Pnma", "property": "large polarons", "method": {"name": "r²SCAN, by Fröhlich's model and Feynman's solution of it, from the band masses, the Born charges and the vibrations at Γ", "program": "dft", "known_error": "In our tests on six simple semiconductors and halides, the electrons' coupling lay within 20% of the value that follows from measurements in five (listed by Devreese, arXiv:cond-mat/0004497) and was half of it in CuCl (whose measured phonon we took from memory), and holes, edges of d or f bands and compounds of Pb, Bi or Po weren't tested."}, "notes": ["Spin–orbit coupling is left out. Where an edge is made of the levels of Se, other than s levels, it can change that carrier's mass severalfold, and the other values change with the mass.", "Masses are in electron masses, at the polar phonons' energy from each band edge, and α is the Fröhlich coupling. The model leaves out short-range forces, which can trap a carrier whatever its α.", "Here k is in the reciprocal vectors of the cell that is given.", "The remaining notes are on the crystal's structure and ground state.", "The gap in r²SCAN is typically 20 to 30% too narrow, by our tests."], "structure": {"cell": {"a": 13.232, "b": 6.049, "c": 8.265}, "sites": [["Na", "4c", 0.2502, 0.25, 0.3737], ["Mg", "4a", 0, 0, 0], ["Mg", "4c", 0.1131, 0.25, 0.7162], ["H", "4c", 0.1599, 0.25, 0.0328], ["Se", "4c", 0.3287, 0.25, 0.7269], ["Se", "4c", 0.4724, 0.25, 0.1199], ["O", "4c", 0.0871, 0.25, 0.47], ["O", "4c", 0.1001, 0.25, 0.9665], ["O", "4c", 0.3927, 0.25, 0.5446], ["O", "8d", 0.0182, 0.5303, 0.7494], ["O", "8d", 0.244, 0.0422, 0.697]], "relaxed_in": "r²SCAN", "starting_structure": "a calculated one from the Materials Project"}, "values": {"electron_frohlich_coupling": 4.1, "electron_polaron_binding_meV": 287, "electron_polaron_mass_m_e": 6.2, "hole_frohlich_coupling": null, "hole_polaron_binding_meV": null, "hole_polaron_mass_m_e": null, "mean_longitudinal_polar_phonon_meV": 66}, "ground_state": {"method": "r²SCAN", "program": "dft", "energy_above_hull_meV_per_atom": 0, "magnetic_order": "none"}, "notes_on_the_results": {"notes": ["ε∞ is 2.78 and ε₀ is 5.88, and 1/ε∞ − 1/ε₀, as a mean over directions, is 0.189. The longitudinal polar modes that screen most lie between 33 and 103 meV. One mean stands for them only roughly.", "Electrons, at Γ: the conductivity mass is 2.0, and α uses ⟨√m⟩² = 2.2. Summed over the polar modes, α is 4.10, and with a mean phonon of 66 meV the length √(ħ/2mω) is 5.2 Å. The polaron is bound by 287 meV, and its mass is 6.2. With the band's anisotropy, the coupling adds to the polaron's mass, to first order, as α = 4.67 would in a round band. By direction and band, the masses run from about 1.1 to 4.3 or more, so one mass stands for them only roughly. So heavy a carrier, with so short a length, may really be a small polaron, which this model doesn't describe.", "Holes, at Γ: the conductivity mass is 14, and α uses ⟨√m⟩² = 11. Summed over the polar modes, α is 9.19, and with a mean phonon of 66 meV the length √(ħ/2mω) is 2.3 Å. The polaron is bound by 783 meV, and its mass is 1300. With the band's anisotropy, the coupling adds to the polaron's mass, to first order, as α = 11.13 would in a round band. By direction and band, the masses run from about 3.9 to 27 or more, so one mass stands for them only roughly. The polaron's binding and mass are unsure, since so strongly coupled a carrier may well trap itself and hop, which a large polaron's model doesn't describe. Many carriers would lie further from the edge than the band was followed, so the conductivity mass and the polaron's mass are rough. None of these numbers for the holes counts as a value, since in r²SCAN another valley at the zone-boundary point k = (0, 0.5, 0.5), or a flat stretch of the band, lies within 0.05 eV of their edge, and the model leaves that out.", "Each band within 0.12 eV of an edge is calculated out to 0.4 Å⁻¹ from it, and interpolated smoothly between the calculated directions. The conductivity mass is from the carriers' mean squared speed in those bands, by Boltzmann's weights. Their kT is set to two fifths of the phonons' energy, so that a parabolic band's current would be carried at that energy.", "For the coupling and the range of masses, a band is taken as a parabola in each direction, which understates α and the polaron's mass where it flattens further out. Where it doesn't reach the phonons' energy, the parabola is fitted where it comes nearest to that, and is rough. In the coupling, a split-off band counts by its Boltzmann factor at 300 K, or is left out if it's over 0.04 eV away and flat in some direction. A polaron's mass is the conductivity mass times the factor that Feynman's whole solution gives for the ellipsoid that best fits its band."]}, "run_times": {"this_property": ["r²SCAN DFPT Γ-point phonons, permittivity and Born charges with their ground state (52 atoms, 18 k-points, further k-points of its own for the field's response): 1.8 min on 16 vCPUs (AMD EPYC).", "r²SCAN single point with band energies, 4 runs (52 atoms, 18 k-points): from 8 s (bands at 7 k-points) to 21 s (bands at 11 k-points) on 16 vCPUs, summing to 57 s.", "Together these used 45 vCPU-minutes."]}}